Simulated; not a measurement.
{"material": "amorphous SiO₂/largely crystalline HfO₂ with an oxide layer of 50% Al and 50% Y", "family": "dipole layers between amorphous silica and largely crystalline hafnia", "design": {"dopant": "Y", "codopant": "Al", "share": 50}, "added_cations_1e14_per_cm2": {"Al": 3.63, "Y": 3.63}, "method": "Learned potentials made this structure. NEP89 quenched the two films, and PET-MAD relaxed them, and then, with every mass set to 25 u, melted the middle of the stack at 5000 K, held it at 3200 K for 4.5 ps, cooled it to 1400 K in 9 ps and then to 100 K, and relaxed it. r²SCAN at 500 eV (PAW, Γ point, dipole correction) then relaxed it for up to 12 steps, towards 0.12 eV/Å. Atoms tagged 0 stayed where the potentials put them, and those tagged 2 moved as one body. The undoped stacks' and crystalline oxides' values were calculated beforehand in the DFT code, with the same PAW files. A threshold shift is the vacuum step of a blank, which is the same stack with a layer of HfO₂, less this stack's.", "check_against_measurements": "This method missed its check: for six elements, differences between mean shifts were 0.32 V off, where 0.25 was allowed and predicting no change gives 0.44. That supports a large change's direction, and not its size. The other quantities are unchecked. Measured with Al alone, in other stacks: +40 mV for each 10¹⁴/cm² (Suarez-Segovia et al., IEEE Electron Device Letters), and +0.12 V for 0.56 nm of its oxide (Zheng et al., IEEE Transactions on Electron Devices, 2022). Measured with Y alone, in other stacks: −0.14 V for 0.1 nm of its oxide, and −0.22 V for 0.7 nm (Zheng et al., IEEE Transactions on Electron Devices, 2022).", "limits": "There is no silicon channel, gate metal or fixed charge, and the layer was put at the interface by hand. The potentials have no explicit long-range electrostatics. PET-MAD's energies favour large dipoles more than r²SCAN's do, so it probably exaggerates differences between layers. The slab's free faces can set its gap. The melt's height is fixed by an assumed volume for each oxide, which the added thickness mostly repeats.", "note": "This is one small glass. Its step scatters from glass to glass by 0.6 to 1.2 V, depending on the layer, so only the mean of many is a prediction. A state's shares are as the DFT code divides it among the atoms, and another division would give other shares.", "zero_of_the_shifts": "The blank only adds HfO₂ to HfO₂, which should shift nothing, yet its vacuum step lies 0.26 ± 0.05 V from that of the stack with no layer, for an unknown cause. So the zero of these shifts is unsure by about that much, and those from the blank were mostly more negative than the measured ones. This layer's mean shift is negative from the blank and positive from the stack with no layer, so the calculation doesn't show which way it moves a threshold.", "threshold_shift_of_all_cells_V": {"mean": -0.181, "standard_error": 0.07, "cells": 128, "mean_from_the_stack_with_no_layer": 0.084}, "r2SCAN": {"vacuum_step_hafnia_less_silica_eV": -1.713, "slab_gap_eV": 3.538, "highest_filled_state_shares": {"Si": 0.0, "O": 0.95, "Hf": 0.05, "Y": 0.0, "Al": 0.0}, "lowest_empty_state_shares": {"Si": 0.0, "O": 0.48, "Hf": 0.52, "Y": 0.0, "Al": 0.0}, "threshold_shift_V": 0.553, "largest_force_left_eV_per_angstrom": 0.092, "dopants": {"Al": {"effective_coordination_number": 3.94, "oxygen_bond_angstrom": 1.779, "share_of_its_oxygens_on_Si": 0.33, "share_of_its_oxygens_on_Hf": 0.67}, "Y": {"effective_coordination_number": 4.44, "oxygen_bond_angstrom": 2.243, "share_of_its_oxygens_on_Si": 0.47, "share_of_its_oxygens_on_Hf": 0.4}}, "Si_O_Si_bridges": 42, "oxygens_on_one_Si": 12, "O_O_bonds": 0}, "structure_from_the_learned_potentials": {"cell_angstrom": [10.5, 10.5, 29.0], "elements": "Si Si O O Si O Si O Si Si O O O O O O Si O O Si O O Si O O O O O Si O O O O Si O O Si Si O O Si O Si Si O O Si Si O O O O O O Si O O O O O O O Si O O Si O Si Si O O Si O O O O O O Hf O Hf O O O Hf O O O O O O O Hf O O Hf O O O Hf O Hf Hf Hf Hf O Hf O Hf Hf O Hf O O O O O Hf O O Hf Hf O O Hf Hf O O O O O O O O O Hf Hf O O O Hf O Hf Hf Y Y O Al O Al O O O O Al O O Al O Y Y O O O", "tags": "01010000111000011101111001001111111001100001110001010110001110011110111022211112211121111122122211112122122121122121211221212111121112221121111211111111111111111111", "positions_angstrom": [[4.026, 0.804, 6.068], [7.528, 4.657, 12.78], [7.85, 9.579, 5.222], [6.191, 7.268, 10.196], [6.425, 9.243, 5.979], [7.815, 1.216, 8.436], [9.622, 6.257, 5.897], [5.628, 2.714, 8.715], [4.302, 7.251, 14.136], [2.145, 2.825, 10.68], [5.529, 6.969, 15.181], [0.784, 2.546, 5.377], [5.471, 4.987, 5.428], [0.204, 5.222, 5.196], [9.85, 6.064, 7.516], [4.196, 7.004, 8.61], [6.957, 2.07, 9.541], [1.716, 6.119, 9.115], [6.724, 6.075, 7.489], [5.75, 6.43, 8.825], [0.498, 3.071, 10.869], [3.241, 3.795, 9.876], [0.228, 0.078, 12.766], [9.876, 7.841, 5.55], [8.093, 5.905, 5.387], [3.425, 8.527, 14.706], [2.8, 4.302, 5.316], [1.184, 4.244, 7.39], [5.371, 6.665, 11.507], [2.112, 4.111, 17.178], [9.961, 4.882, 9.569], [2.184, 1.643, 9.566], [6.858, 3.205, 12.933], [4.587, 3.896, 8.995], [5.644, 4.981, 9.54], [3.598, 0.368, 7.601], [8.024, 10.09, 8.345], [3.043, 6.798, 9.801], [5.049, 7.706, 12.712], [4.524, 2.376, 5.912], [1.084, 0.961, 5.68], [5.212, 10.276, 5.595], [9.383, 9.387, 5.792], [9.016, 8.824, 11.114], [9.22, 10.132, 12.178], [1.764, 9.685, 9.035], [1.238, 4.073, 5.778], [2.177, 0.593, 8.39], [4.113, 4.438, 7.569], [9.478, 0.396, 15.544], [6.049, 7.687, 5.581], [3.904, 6.089, 11.014], [2.629, 0.649, 5.199], [8.187, 9.409, 9.836], [9.824, 1.893, 14.896], [6.734, 9.429, 7.582], [9.28, 9.691, 7.397], [1.032, 0.646, 7.268], [8.208, 3.026, 10.066], [1.263, 10.434, 11.52], [8.013, 5.573, 14.027], [10.432, 10.447, 5.098], [4.257, 4.004, 6.011], [6.436, 1.235, 10.8], [10.345, 1.56, 13.382], [9.529, 3.78, 10.628], [2.768, 2.782, 12.135], [0.467, 5.274, 8.41], [1.397, 9.164, 10.484], [6.171, 5.398, 12.17], [2.555, 8.072, 10.702], [6.55, 6.152, 5.894], [5.523, 9.796, 23.09], [7.989, 8.377, 21.747], [2.974, 9.92, 23.203], [1.663, 9.973, 19.53], [5.878, 8.15, 18.001], [0.311, 1.176, 21.277], [4.092, 3.088, 16.591], [10.497, 9.948, 23.246], [9.825, 1.373, 22.893], [3.487, 5.842, 13.938], [0.283, 8.182, 21.173], [4.478, 5.16, 17.165], [9.592, 4.711, 22.76], [2.723, 8.117, 18.03], [0.338, 2.925, 15.625], [6.792, 10.039, 14.572], [8.116, 1.499, 17.883], [10.418, 4.891, 20.928], [3.085, 6.578, 23.13], [8.013, 4.525, 21.576], [6.095, 1.492, 18.985], [0.589, 3.036, 23.039], [8.458, 6.403, 23.221], [6.745, 9.982, 21.52], [1.687, 6.536, 16.197], [4.546, 3.023, 18.839], [5.485, 4.908, 21.124], [5.56, 4.859, 19.05], [5.553, 1.321, 21.284], [4.37, 8.508, 19.118], [4.228, 8.26, 22.641], [1.918, 3.032, 21.514], [0.848, 8.118, 15.14], [2.741, 8.287, 21.227], [1.63, 9.983, 21.596], [9.403, 6.892, 18.715], [4.28, 1.073, 22.894], [9.588, 0.178, 17.662], [9.623, 3.916, 17.918], [9.65, 8.052, 22.798], [0.398, 6.463, 23.102], [5.417, 8.335, 20.942], [2.819, 4.825, 21.286], [8.106, 9.233, 17.025], [5.806, 1.764, 23.902], [8.938, 5.024, 19.393], [7.198, 6.316, 19.684], [8.676, 2.983, 23.602], [6.954, 6.352, 21.703], [0.664, 8.237, 18.848], [8.064, 0.893, 22.172], [3.268, 1.251, 16.879], [4.348, 4.96, 22.795], [7.759, 8.291, 18.71], [9.225, 8.169, 14.774], [1.417, 6.391, 19.418], [4.402, 0.122, 19.049], [3.504, 3.037, 22.964], [9.483, 9.442, 19.215], [5.828, 3.854, 15.46], [0.676, 1.377, 17.791], [5.577, 6.789, 23.077], [2.758, 1.169, 21.372], [1.712, 6.487, 21.532], [7.496, 3.129, 16.742], [6.968, 10.144, 19.543], [6.036, 4.316, 23.581], [4.193, 6.397, 19.318], [2.574, 1.151, 18.796], [8.36, 2.582, 15.03], [2.7, 6.03, 17.898], [6.866, 2.83, 22.662], [4.682, 10.398, 15.243], [4.532, 3.476, 13.205], [3.208, 3.317, 14.875], [8.241, 9.492, 15.31], [7.109, 3.408, 19.223], [0.659, 3.124, 17.458], [4.955, 1.312, 13.738], [7.05, 5.113, 17.331], [8.955, 4.53, 11.959], [0.876, 9.665, 13.906], [9.111, 6.878, 13.55], [1.779, 2.852, 19.504], [0.341, 6.512, 13.896], [5.88, 5.541, 16.035], [8.507, 7.632, 12.058], [1.655, 4.848, 14.77], [6.928, 1.053, 12.867], [0.366, 8.954, 16.969], [10.475, 8.409, 10.554], [5.857, 1.834, 16.952]]}, "structure_after_r2SCAN": {"cell_angstrom": [10.5, 10.5, 29.0], "elements": "Si Si O O Si O Si O Si Si O O O O O O Si O O Si O O Si O O O O O Si O O O O Si O O Si Si O O Si O Si Si O O Si Si O O O O O O Si O O O O O O O Si O O Si O Si Si O O Si O O O O O O Hf O Hf O O O Hf O O O O O O O Hf O O Hf O O O Hf O Hf Hf Hf Hf O Hf O Hf Hf O Hf O O O O O Hf O O Hf Hf O O Hf Hf O O O O O O O O O Hf Hf O O O Hf O Hf Hf Y Y O Al O Al O O O O Al O O Al O Y Y O O O", "tags": "01010000111000011101111001001111111001100001110001010110001110011110111022211112211121111122122211112122122121122121211221212111121112221121111211111111111111111111", "positions_angstrom": [[4.026, 0.804, 6.068], [7.534, 4.554, 12.756], [7.85, 9.579, 5.222], [6.204, 7.223, 10.202], [6.425, 9.243, 5.979], [7.815, 1.216, 8.436], [9.622, 6.257, 5.897], [5.628, 2.714, 8.715], [4.309, 7.067, 14.106], [2.126, 2.804, 10.68], [5.518, 6.79, 15.164], [0.784, 2.546, 5.377], [5.471, 4.987, 5.428], [0.204, 5.222, 5.196], [9.85, 6.064, 7.516], [4.206, 6.998, 8.604], [6.941, 2.057, 9.529], [1.72, 6.101, 9.116], [6.724, 6.075, 7.489], [5.754, 6.417, 8.818], [0.478, 3.022, 10.818], [3.253, 3.749, 9.888], [0.227, -0.058, 12.731], [9.876, 7.841, 5.55], [8.093, 5.905, 5.387], [3.39, 8.322, 14.662], [2.8, 4.302, 5.316], [1.184, 4.244, 7.39], [5.385, 6.563, 11.486], [2.174, 3.877, 17.128], [9.959, 4.867, 9.563], [2.191, 1.603, 9.596], [6.908, 3.085, 12.913], [4.579, 3.883, 8.989], [5.64, 4.964, 9.528], [3.598, 0.368, 7.601], [8.024, 10.09, 8.345], [3.051, 6.778, 9.789], [5.078, 7.576, 12.718], [4.524, 2.376, 5.912], [1.084, 0.961, 5.68], [5.212, 10.276, 5.595], [9.383, 9.387, 5.792], [9.023, 8.713, 11.051], [9.221, 9.977, 12.164], [1.796, 9.654, 8.993], [1.238, 4.073, 5.778], [2.177, 0.593, 8.39], [4.113, 4.438, 7.569], [9.476, 0.227, 15.469], [6.049, 7.687, 5.581], [3.9, 6.048, 10.989], [2.629, 0.649, 5.199], [8.179, 9.377, 9.821], [9.866, 1.725, 14.853], [6.734, 9.429, 7.582], [9.28, 9.691, 7.397], [1.032, 0.646, 7.268], [8.184, 3.011, 10.072], [1.242, 10.365, 11.472], [8.0, 5.485, 13.997], [10.432, 10.447, 5.098], [4.257, 4.004, 6.011], [6.414, 1.194, 10.762], [10.322, 1.424, 13.317], [9.521, 3.751, 10.601], [2.69, 2.801, 12.162], [0.467, 5.274, 8.41], [1.4, 9.117, 10.425], [6.165, 5.263, 12.127], [2.563, 8.045, 10.692], [6.55, 6.152, 5.894], [5.534, 9.515, 22.983], [8.0, 8.096, 21.64], [2.985, 9.639, 23.096], [1.664, 9.697, 19.43], [5.89, 7.845, 17.894], [0.316, 0.917, 21.167], [4.132, 2.883, 16.527], [10.508, 9.667, 23.139], [9.836, 1.092, 22.786], [3.53, 5.65, 13.86], [0.288, 7.896, 21.072], [4.535, 4.96, 17.098], [9.603, 4.43, 22.653], [2.756, 7.876, 17.924], [0.441, 2.703, 15.556], [6.812, 9.905, 14.498], [8.102, 1.228, 17.837], [10.43, 4.615, 20.819], [3.096, 6.296, 23.024], [8.024, 4.244, 21.469], [6.12, 1.211, 18.854], [0.6, 2.755, 22.933], [8.469, 6.122, 23.114], [6.756, 9.7, 21.413], [1.702, 6.304, 16.096], [4.632, 2.801, 18.738], [5.503, 4.623, 21.023], [5.586, 4.643, 18.958], [5.564, 1.04, 21.177], [4.398, 8.244, 19.016], [4.239, 7.979, 22.534], [1.929, 2.751, 21.407], [0.924, 7.931, 15.03], [2.752, 8.006, 21.12], [1.641, 9.702, 21.49], [9.417, 6.621, 18.584], [4.291, 0.792, 22.787], [9.592, -0.061, 17.573], [9.662, 3.64, 17.816], [9.661, 7.771, 22.691], [0.409, 6.182, 22.995], [5.416, 8.075, 20.845], [2.83, 4.544, 21.179], [8.123, 8.982, 16.9], [5.817, 1.483, 23.795], [8.94, 4.745, 19.27], [7.217, 6.063, 19.595], [8.687, 2.702, 23.495], [6.965, 6.071, 21.596], [0.663, 7.967, 18.714], [8.075, 0.612, 22.065], [3.285, 1.036, 16.77], [4.359, 4.68, 22.688], [7.786, 8.018, 18.571], [9.292, 8.023, 14.647], [1.435, 6.137, 19.303], [4.419, -0.135, 18.909], [3.515, 2.756, 22.857], [9.489, 9.174, 19.103], [5.881, 3.66, 15.437], [0.687, 1.117, 17.679], [5.588, 6.508, 22.97], [2.769, 0.888, 21.265], [1.723, 6.206, 21.426], [7.521, 2.929, 16.712], [6.961, 9.846, 19.434], [6.047, 4.035, 23.475], [4.191, 6.146, 19.261], [2.57, 0.857, 18.67], [8.439, 2.468, 15.022], [2.73, 5.798, 17.785], [6.876, 2.549, 22.555], [4.69, 10.252, 15.136], [4.566, 3.344, 13.149], [3.268, 3.154, 14.822], [8.267, 9.307, 15.192], [7.182, 3.201, 19.071], [0.726, 2.879, 17.388], [4.972, 1.169, 13.632], [7.132, 4.941, 17.257], [8.974, 4.482, 11.953], [0.91, 9.547, 13.862], [9.16, 6.72, 13.446], [1.814, 2.565, 19.383], [0.389, 6.341, 13.785], [5.944, 5.362, 15.983], [8.547, 7.478, 11.954], [1.683, 4.639, 14.64], [6.958, 0.928, 12.799], [0.394, 8.733, 16.862], [10.482, 8.35, 10.453], [5.873, 1.568, 16.836]]}, "run_times": ["melt and quench of 2 cells with the learned potential PET-MAD, 64 runs (164 atoms): 1,967 to 5,320 s each on 4 vCPUs (AMD EPYC, Intel Xeon).", "r²SCAN relaxation, 128 runs (164 atoms): 101 to 835 s each on 16 vCPUs (AMD EPYC, Intel Xeon).", "HSE06 single point, 4 runs (164 atoms): 487 to 615 s each on 16 vCPUs (AMD EPYC)."]}